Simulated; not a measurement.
{"formula": "PdGeO4", "space_group": "C2/m", "property": "phonon spectrum", "method": {"name": "harmonic phonons by finite displacements in r²SCAN+rVV10", "program": "The DFT code for the forces and phonopy 4.13 for the interpolation, with our own scripts for the force constants and sums", "known_error": "In our tests of r²SCAN on insulators without moments, the highest optical frequency at Γ, without any longitudinal shift, was typically 1.3% from the measured one (91 crystals) and the entropy at 298 K 1.2% (62), with nine in ten within about 6 and 4%, but one soft polar mode was 30% too low."}, "notes": ["The force constants are from frozen waves at 14 distinct wavevectors, on a superlattice that is at least 10 Å across.", "The LO–TO splitting is from Born charges and ε∞ found by perturbation theory with r²SCAN.", "The optical frequencies at Γ are without the shift of the longitudinal modes.", "The sums over the modes are given whether or not the crystal survives to each temperature, and leave out anharmonicity and thermal expansion.", "An instability between the calculated wavevectors could be missed, as could a weak one to a uniform strain.", "The Debye temperature is that of a Debye spectrum with the same mean frequency, and can lie far from the usual one, which rests on the sound waves.", "The dispersion's lines are in the reciprocal axes of the conventional cell, and run from Γ up to the wave that doubles the primitive cell. A point with * is interpolated, which is least sure for the lowest branches, and can make a real mode imaginary. At ζ = 0 the longitudinal modes have their shift for that direction.", "Wavevectors q are in the reciprocal axes of the conventional cell.", "The remaining notes are on the crystal's structure and ground state.", "In our tests on compounds of Rh, Ir, Pd, Pt or Au with oxygen or a halogen, the gap in r²SCAN+rVV10 was typically 30 to 50% narrower than HSE06's, which may itself be too wide."], "caution": "Some of these results are doubtful; see the notes after them.", "values": {"has_imaginary_modes": false, "highest_frequency_cm-1": 678, "optical_frequencies_at_gamma_cm-1": [184, 220, 355, 392, 438, 465, 486, 546, 547, 561, 571, 573, 596, 607, 635], "highest_longitudinal_frequency_at_gamma_cm-1": 678, "frequencies_at_zone_boundary_cm-1": {"q = (1, 0, 0)": [40, 42, 72, 181, 221, 354, 382, 436, 444, 489, 544, 546, 558, 561, 575, 608, 614, 662], "q = (1, 0, 1/2)": [94, 97, 147, 158, 235, 268, 436, 444, 498, 507, 530, 560, 568, 568, 592, 606, 616, 643], "q = (0, 0, 1/2)": [96, 102, 148, 154, 236, 269, 432, 449, 468, 512, 545, 564, 569, 577, 603, 605, 619, 649], "q = (1/2, 1/2, 0)": [145, 171, 254, 288, 329, 365, 411, 426, 468, 518, 529, 538, 575, 586, 588, 596, 624, 626], "q = (1/2, 1/2, 1/2)": [148, 182, 238, 246, 338, 353, 412, 438, 502, 506, 509, 543, 575, 582, 599, 614, 616, 619]}, "dispersion_cm-1": {"(ζ, 0, 0)": {"ζ = 0": [0, 0, 0, 187, 220, 356, 392, 445, 465, 486, 547, 549, 561, 571, 573, 596, 607, 655], "ζ = 1/4*": [15, 16, 27, 186, 220, 355, 390, 443, 462, 486, 546, 548, 560, 571, 572, 598, 608, 656], "ζ = 1/2": [28, 30, 50, 185, 220, 355, 387, 440, 455, 488, 545, 547, 559, 567, 573, 602, 611, 659], "ζ = 3/4*": [37, 39, 66, 182, 221, 355, 383, 437, 447, 489, 545, 546, 558, 563, 575, 606, 613, 661], "ζ = 1": [40, 42, 72, 181, 221, 354, 382, 436, 444, 489, 544, 546, 558, 561, 575, 608, 614, 662]}, "(0, ζ, 0)": {"ζ = 0": [0, 0, 0, 184, 233, 355, 392, 438, 465, 515, 546, 547, 561, 573, 596, 607, 635, 678], "ζ = 1/4*": [75, 142, 180, 210, 311, 344, 405, 436, 446, 522, 522, 561, 576, 589, 597, 611, 612, 656], "ζ = 1/2": [145, 171, 254, 288, 329, 365, 410, 428, 467, 520, 526, 538, 574, 582, 592, 597, 623, 626], "ζ = 3/4*": [81, 146, 181, 210, 307, 345, 405, 440, 440, 513, 520, 562, 564, 597, 598, 603, 626, 639], "ζ = 1": [40, 42, 72, 181, 221, 354, 382, 436, 444, 489, 544, 546, 558, 561, 575, 608, 614, 662]}, "(0, 0, ζ)": {"ζ = 0": [0, 0, 0, 184, 220, 365, 392, 465, 486, 507, 547, 561, 571, 573, 596, 607, 628, 666], "ζ = 1/8*": [21, 41, 71, 177, 215, 357, 396, 464, 482, 512, 545, 561, 570, 572, 598, 606, 629, 662], "ζ = 1/4*": [43, 81, 137, 157, 200, 334, 407, 462, 473, 520, 539, 562, 570, 571, 601, 606, 629, 654], "ζ = 3/8*": [70, 118, 130, 179, 196, 300, 422, 459, 465, 517, 542, 564, 570, 574, 602, 608, 622, 649], "ζ = 1/2": [96, 102, 148, 154, 236, 269, 432, 449, 468, 512, 545, 564, 569, 577, 603, 605, 619, 649]}}, "density_of_states": {"bin_width_cm-1": 40, "percent_of_modes": [0, 2, 3, 5, 6, 4, 3, 4, 5, 1, 9, 4, 8, 9, 17, 14, 3]}, "mean_frequency_cm-1": 432, "mean_frequency_by_element_cm-1": {"Pd": 282, "Ge": 263, "O": 512}, "debye_temperature_of_the_mean_frequency_K": 829, "widest_gap_cm-1": 16, "branch_groups": [{"branches": 6, "range_cm-1": [0, 366], "kinetic_energy_percent": {"Ge": 42, "Pd": 39, "O": 19}}, {"branches": 12, "range_cm-1": [382, 678], "kinetic_energy_percent": {"O": 91}}], "zero_point_energy_meV_per_atom": 80.4, "vibrational_free_energy_meV_per_atom": {"50 K": 80, "100 K": 79, "200 K": 74, "298 K": 62, "600 K": -7, "1000 K": -153}, "vibrational_entropy_J_per_K_mol_atoms": {"50 K": 0.8, "100 K": 2.9, "200 K": 8.5, "298 K": 14.4, "600 K": 28.6, "1000 K": 40.6}, "isochoric_heat_capacity_J_per_K_mol_atoms": {"50 K": 1.7, "100 K": 4.9, "200 K": 12.2, "298 K": 17.2, "600 K": 22.5, "1000 K": 24.0}, "isochoric_specific_heat_at_298_K_J_per_g_K": 0.425, "mean_on_site_force_constant_N_per_m": {"Pd": 681, "Ge": 377, "O": 262}, "rms_displacement_along_one_axis_at_298_K_Å": {"Pd": 0.062, "Ge": 0.069, "O": 0.075}, "rms_displacement_along_one_axis_at_0_K_Å": {"Pd": 0.029, "Ge": 0.035, "O": 0.05}, "rms_displacement_by_axis_at_298_K_Å": {"Pd": {"a": 0.082, "b": 0.049, "c": 0.048}, "Ge": {"a": 0.094, "b": 0.053, "c": 0.053}, "O": {"a": 0.089, "b": 0.067, "c": 0.067}}}, "structure": {"cell": {"a": 8.943, "b": 2.937, "c": 5.132, "beta": 101}, "sites": [["Pd", "2a", 0, 0, 0], ["Ge", "2d", 0, 0.5, 0.5], ["O", "4i", 0.1097, 0, 0.3792], ["O", "4i", 0.3891, 0, 0.1441]], "relaxed_in": "r²SCAN+rVV10", "starting_structure": "a calculated one from the Alexandria database"}, "ground_state": {"method": "r²SCAN+rVV10", "program": "dft", "energy_above_hull_meV_per_atom": 95, "magnetic_order": "none"}, "notes_on_the_results": {"notes": ["The zone's boundary is listed only where a wave doubles the cell. The softest mode there has 44% of its kinetic energy on Pd, 30% on Ge and 26% on O, and moves the atoms mostly along b.", "The displacements are rough, since they rest on long waves that slide layers, chains or molecules past one another."]}, "run_times": {"this_property": ["r²SCAN+rVV10 single point, 17 runs (6 atoms, 384 k-points): 9 to 21 s each on 4 vCPUs (AMD EPYC), summing to 5.0 min.", "r²SCAN+rVV10 single point, 99 runs: from 6 s (12 atoms, 192 k-points) to 30 s (24 atoms, 96 k-points) on 16 vCPUs (AMD EPYC), summing to 24 min.", "r²SCAN DFPT permittivity and Born charges with their ground state (6 atoms, 240 k-points, further k-points of its own for the field's response): 8 s on 16 vCPUs (AMD EPYC).", "phonopy, phonon spectrum and thermal properties from given force constants (6 atoms): 4 s on 4 vCPUs (AMD EPYC).", "phonopy, phonon density of states from given force constants (6 atoms): 3 s on 4 vCPUs (AMD EPYC).", "phonopy, phonon dispersion from given force constants (6 atoms): 2 s on 4 vCPUs (AMD EPYC).", "Together these used 6.7 vCPU-hours."]}}